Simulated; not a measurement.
{"formula": "YZr4Ru5", "space_group": "P4/mmm", "property": "Bader charges", "method": {"name": "r²SCAN, with Bader's analysis of the density", "program": "our DFT code", "known_error": "In our tests on over 100 crystals, our DFT code's and VASP's mean charges of an element differed by 0.01 e in the median, and by about 0.3 e at most, in perchlorates, where our DFT code's match a calculation with all the electrons."}, "notes": ["Sites are numbered by element in the order of the structure's list, and are given only where an element's atoms differ by 0.05 e or more.", "A Bader charge is not an oxidation state: in a salt it's usually smaller, and in an alloy it also counts how the atoms share the space.", "Our own script averages the atoms' charges, and gives any maximum of the density on a bond between two like atoms of a non-metal or metalloid to those atoms.", "Electrons between the atoms, as in an electride, count as an atom's unless the density has a maximum there."], "structure": {"cell": {"a": 3.28, "c": 16.551}, "sites": [["Y", "1a", 0, 0, 0], ["Zr", "2g", 0, 0, 0.203], ["Zr", "2g", 0, 0, 0.4012], ["Ru", "1d", 0.5, 0.5, 0.5], ["Ru", "2h", 0.5, 0.5, 0.1131], ["Ru", "2h", 0.5, 0.5, 0.3055]], "relaxed_in": "r²SCAN", "starting_structure": "a calculated one from the Open Quantum Materials Database"}, "values": {"mean_charges_e": {"Y": 1.52, "Zr": 1.57, "Ru": -1.56}, "charges_of_unlike_sites_e": {"Ru1": -1.53, "Ru2": -1.62, "Ru3": -1.5}, "mean_basin_volumes_Å3": {"Y": 14.3, "Zr": 13.0, "Ru": 22.3}}, "ground_state": {"method": "r²SCAN", "program": "our DFT code", "energy_above_hull_meV_per_atom": 0, "magnetic_order": "none"}, "run_times": {"this_property": ["Our DFT code, r²SCAN single point with Bader charges (10 atoms, 484 k-points): 24 s on 4 vCPUs (AMD EPYC)."]}}